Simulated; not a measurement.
{"formula": "InBr3", "space_group": "R-3", "property": "point defect", "of": {"defect": "In vacancy"}, "method": {"name": "HSE06 supercell at one k-point, with the atoms held where r²SCAN+rVV10 left them after a search in PBEsol, and corrected for its size", "program": "VASP 6.6.1, with our DFT code for the band gap and the permittivities, and pydefect 0.10.1 for the correction", "known_error": "This sort of defect wasn't checked systematically, but donors' levels deeper than 0.1 eV were 0.3 eV from measured ones on average, and anion vacancies' 0.5 eV; it binds localised holes less deeply than our study in r²SCAN, by up to 2 eV in the widest gaps."}, "notes": ["Charges from +3 to −3 were calculated, in a supercell of 48 atoms whose images lie 12.0 Å apart. There, at one mean-value k-point, away from Γ, VASP relaxed 47 defect structures with PBEsol, and then, with r²SCAN+rVV10, the best at each charge that the defect held. A relaxation stops, often at its first step in the second functional, once it is predicted to gain under 4 meV more in the first or 8 meV in the second, and that gain is counted. One that runs out of steps may have up to 50 meV left. The size correction (after Kumagai and Oba) uses a static permittivity of 4.3 to 8.5 by axis.", "VASP then ran HSE06 on six of the defect's structures and on the perfect cell, with the atoms held. Those are the states that were stable in r²SCAN or might become so, and the hybrid hasn't tested any other charge. The valence-band top is the perfect cell's highest level, moved by r²SCAN's step from its k-point to the true top, and the gap of 3.8 eV is HSE06's by our DFT code.", "At a charge of −1 or above, the vacancy's holes can bond the anions around it in many ways. So further starting structures brought those anions together, or moved one towards the empty site. The most promising new structures, if any, were also relaxed in r²SCAN+rVV10, and count where it finds them clearly lower. A still lower one isn't ruled out.", "The remaining notes are on the crystal's structure and ground state.", "The gap of a halide in r²SCAN+rVV10 is typically 25 to 35% too narrow, by our tests."], "caution": "Some of these results are doubtful; see the notes after them.", "values": {"host_band_gap_eV": 3.81, "stable_charges": null, "transition_levels": [{"charges": "+3/+1", "above_valence_band_eV": null, "below_conduction_band_eV": null}, {"charges": "+1/0", "above_valence_band_eV": 1.25, "below_conduction_band_eV": 2.56}, {"charges": "0/-1", "above_valence_band_eV": 1.74, "below_conduction_band_eV": 2.07}, {"charges": "-1/-3", "above_valence_band_eV": 2.38, "below_conduction_band_eV": 1.42}]}, "structure": {"cell": {"a": 6.721, "c": 18.9}, "sites": [["In", "6c", 0, 0, 0.1662], ["Br", "18f", 0.0011, 0.3467, 0.418]], "relaxed_in": "r²SCAN+rVV10", "starting_structure": "a calculated one from the Open Quantum Materials Database"}, "ground_state": {"method": "r²SCAN+rVV10", "program": "our DFT code", "energy_above_hull_meV_per_atom": 0, "magnetic_order": "none"}, "notes_on_the_results": {"notes": ["As the Fermi level rises through the gap, the defect's charge seems to go from +3 to +1, then 0, then −1, then −3. (+3/+1) isn't settled: at a charge of +2, no state was found that holds its electron, but with a calculated band mass of 0.4 free-electron masses that would be bound too tightly for a hydrogen-like model. Whatever that state's energy, the charges +3 and +1 cross 0.34 eV above the valence-band top and 3.47 eV below the conduction-band bottom. The charge of +1 may not be stable at all, since the state at a charge of +2 may lie lower. (+1/0) lies 1.25 eV above the valence-band top and 2.56 eV below the conduction-band bottom. (0/−1) lies 1.74 eV above the valence-band top and 2.07 eV below the conduction-band bottom. (−1/−3) lies 2.38 eV above the valence-band top and 1.42 eV below the conduction-band bottom. It takes more than one electron at once, but there the charge −2 lies 0.00 eV higher, so near that a negative U isn't shown.", "Counting from the valence-band top, the study from r²SCAN+rVV10's energies, in the same gap, has (+3/+1) unsettled at 0.22 eV; (+1/0) at 1.21 eV; (0/−2) unsettled at 1.74 eV; (−2/−3) at 2.89 eV. That study's energy at a charge of −2 isn't plain r²SCAN's, whose self-interaction tends to spread a carrier. The trapped hole's energy is taken from its orbital, as calculated in the same structure without that carrier.", "At a charge of −3, its 6 nearest Br (at first 2.69 Å away) move about 0.15 Å outwards. At a charge of −1, one Br atom nearby moves 2.0 Å towards the site, and then has 2 Br at 2.56 Å. At a charge of 0, with one unpaired electron and 94% of the atoms' spin on three Br, one Br atom nearby moves 2.4 Å, into the empty site, and then has 4 Br at 2.52 to 3.04 Å. At a charge of +1, one Br atom nearby moves 2.4 Å, into the empty site, and then has 4 Br at 2.54 to 2.64 Å. At a charge of +3, one Br atom nearby moves 2.8 Å, into the empty site, and then has 4 Br at 2.60 Å, and 7 atoms have between them formed 5 Br–Br bonds of 2.31 to 2.60 Å.", "With self-interaction taken out, the study in r²SCAN traps a hole 2.89 eV from the valence-band top, at a charge of −2. Methods can differ by half an eV or more on such a carrier, even on one structure.", "At a charge of 0, +1 and +3 it has in effect become Br on In's site beside a vacancy of Br. No barrier to that change was calculated, so a plain vacancy may persist, with other levels. Only the nearest neighbours are listed, so longer bonds may be left out.", "HSE06 often makes so wide a gap too narrow, by a few tenths of an eV or, in the widest, by over 2 eV, so levels may lie further from one edge or both than is given, and one just inside the true gap may be missed."]}, "run_times": {"this_property": ["Our DFT code, r²SCAN single point, 2 runs (8 atoms): 6 s (50 k-points) and 9 s (196 k-points) on 4 vCPUs (Intel Xeon).", "Our DFT code, r²SCAN single point with band energies, 4 runs (8 atoms): from 6 s (50 k-points, bands at 18 k-points) to 8 s (50 k-points, bands at 41 k-points) on 4 vCPUs (Intel Xeon), summing to 27 s.", "Our DFT code, HSE06 single point with band energies (8 atoms, 25 k-points, bands at 5 k-points): 52 s on 16 vCPUs (Intel Xeon).", "Our DFT code, r²SCAN DFPT Γ-point phonons, permittivity and Born charges with their ground state (8 atoms, 50 k-points, further k-points of its own for the field's response): 34 s on 16 vCPUs (Intel Xeon).", "pydefect, finite-size charge corrections, 67 runs: 2 to 4 s each on 4 vCPUs, summing to 3.2 min.", "Its runs, timed or not, include those on the perfect crystal, and the semilocal search for the defect's structures."]}}